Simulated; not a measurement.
{"formula": "TiB2", "space_group": "P6/mmm", "property": "surface energy and work function", "of": {"face": "(1 0 -1 1)", "termination": "B, with Ti at 0.34 Å beneath it as cut"}, "method": {"name": "r²SCAN on a slab", "program": "dft", "known_error": "In our r²SCAN tests, work functions were 0.2 eV too low on average and up to 0.7 (37 faces of 16 crystals), and five elements' mean surface energies within 21% of measurement; compounds' are untested."}, "notes": ["The surface stress is rough: in our test on one face of a metal, it went from 0.8 to 1.9 N/m with the mesh and the thickness.", "The slab is bare and stoichiometric. A learned potential (PET-OMat) chose its cut and starting positions, from which r²SCAN relaxed it. A reconstruction may have been missed, and no other thickness was tried."], "values": {"surface_energy_J_per_m2": 3.24, "work_function_eV": 4.52, "tensile_surface_stress_averaged_over_directions_N_per_m": 2.4, "outer_atoms_move_out_from_slab_middle_A": {"B": -0.09}}, "measured": ["Measured on TiB2 (P6/mmm): work function 4.08 eV (extrapolated to 0 K from linear high-temperature dependence).", "Measured on TiB2 (P6/mmm): work function 4.1 eV (298 K)."], "structure": {"cell": {"a": 3.025, "c": 3.222}, "sites": [["Ti", "1a", 0, 0, 0], ["B", "2d", "1/3", "2/3", 0.5]], "relaxed_in": "r²SCAN", "starting_structure": "a measured one from the Crystallography Open Database", "slab": {"atoms": 24, "thickness_A": 16.3, "surface_cell": {"a": 3.02, "b": 4.42, "gamma": 70.0}}}, "ground_state": {"method": "r²SCAN", "program": "dft", "energy_above_hull_meV_per_atom": 0, "magnetic_order": "none"}, "notes_on_the_results": {"notes": ["The cut breaks 47.8 Ti–B (2.38 Å), 23.9 Ti–Ti (3.02 to 3.22 Å) and 8.0 B–B (1.75 Å) bonds per nm², for the two new faces together."]}, "run_times": {"this_property": ["The learned potential PET-OMat, first guess at the structure, which DFT may not use (3 atoms): 10 s on 4 vCPUs (AMD EPYC).", "The learned potential PET-OMat, screening and relaxations of candidate slabs, 3 runs (at most 112 atoms): from 20 s (1 face) to 96 s (12 faces) on 16 vCPUs (AMD EPYC), summing to 2.3 min.", "r²SCAN relaxation in a fixed cell, 3 runs (cell with vacuum): from 18 s (15 atoms, 144 k-points, 4 steps) to 55 s (36 atoms, 72 k-points, 5 steps) on 16 vCPUs (AMD EPYC), summing to 1.9 min.", "r²SCAN single point, 2 runs (cell with vacuum): 13 s (24 atoms, 324 k-points) and 19 s (36 atoms, 162 k-points) on 16 vCPUs (AMD EPYC).", "r²SCAN single point, 4 runs: from 2 s (3 atoms, 6,804 k-points) to 27 s (3 atoms, 10,368 k-points) on 4 vCPUs (AMD EPYC), summing to 60 s.", "Together these used 80 vCPU-minutes.", "These runs were for 3 cuts of its faces together."]}}